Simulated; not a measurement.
{"formula": "SrSn3Te4", "space_group": "Cmmm", "property": "electric field gradients and quadrupole couplings", "method": {"name": "r²SCAN+rVV10", "program": "dft", "known_error": "In our tests on 74 crystals, 83 quadrupole couplings of various elements lay typically 10% from the measured ones, and within 25% four times in five, though small ones can be far off."}, "notes": ["The gradients are for atoms at rest. Vzz is the tensor's principal value of largest size. A coupling is the size of eQVzz/h, for the isotope's tabulated quadrupole moment Q (Stone, IAEA, INDC(NDS)-0833, 2021). A site's number counts its element's sites in the structure's order.", "Spin–orbit coupling is left out, which can move the gradients at and beside Sn and Te. In our tests it moved some heavy elements' by next to nothing, and Bi's in Bi₂Se₃ by over half.", "The remaining notes are on the crystal's structure and ground state.", "The ground state's two gaps alone don't show whether spin–orbit coupling has inverted the bands.", "With spin–orbit coupling a gap in r²SCAN+rVV10 is usually too narrow, unless the bands are inverted, so it needn't be nearer the real one than the gap without."], "caution": "The crystal's structure or ground state is in some doubt; see the notes after the results.", "structure": {"cell": {"a": 9.126, "b": 12.884, "c": 4.541}, "sites": [["Sr", "2a", 0, 0, 0], ["Sn", "2b", 0.5, 0, 0], ["Sn", "4f", 0.25, 0.25, 0.5], ["Te", "4h", 0.2579, 0, 0.5], ["Te", "4i", 0, 0.2541, 0]], "relaxed_in": "r²SCAN+rVV10", "starting_structure": "a calculated one from the Alexandria database"}, "values": {"sites": {"Sr": {"Vzz_1e21_V_per_m2": -0.42, "asymmetry": 0.01, "Vzz_axis": "along a", "isotope": "87Sr", "quadrupole_coupling_size_MHz": 3.11, "highest_NQR_line_MHz": 0.519}, "Sn1": {"Vzz_1e21_V_per_m2": 0.88, "asymmetry": 0.4}, "Sn2": {"Vzz_1e21_V_per_m2": 1.56, "asymmetry": 0.48}, "Te1": {"Vzz_1e21_V_per_m2": 15.1, "asymmetry": 0.03}, "Te2": {"Vzz_1e21_V_per_m2": -15.9, "asymmetry": 0.04}}}, "ground_state": {"method": "r²SCAN+rVV10", "program": "dft", "energy_above_hull_meV_per_atom": 42, "magnetic_order": "none"}, "notes_on_the_results": {"notes": ["The remaining notes are on the crystal's structure and ground state.", "In r²SCAN+rVV10, a gap as narrow as this crystal's is often half the real one, or less."]}, "run_times": {"this_property": ["r²SCAN+rVV10 single point with electric field gradients (8 atoms, 128 k-points): 17 s on 4 vCPUs (AMD EPYC)."]}}